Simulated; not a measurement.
{"material": "Pd(001) on ZrO₂(001) (baddeleyite structure)", "family": "metal films on oxides and halides", "design": {"metal": "Pd(001)", "substrate": "ZrO2(001)"}, "interface": "Pd(001) on ZrO₂(001) (baddeleyite structure)", "metal_structure": "fcc", "model": "A clean film on a clean face, at 0 K. It is strained to a common cell with at least six of its atoms to a layer, and never to a smaller one or a multiple of that, even where the two lattices match, so it usually meets the face at many different sites. The work of adhesion is the work to part them, or twice the metal's surface energy if that is less. The contact angle follows from it by the Young–Dupré equation.", "method": "r²SCAN+rVV10 with PAW at 450 eV, in the DFT code. The learned potential PET-MAD searched for the face's reconstruction and the film's placing, and DFT relaxed the lowest that it found, with the ceramic's lower half held and the film's outer layers rigid. There is no dipole correction. Each material's crystal and surface energy, and an insulator's band edges, were calculated once beforehand, and aren't among this design's timed runs.", "check_against_measurements": {"summary": "The work of adhesion was compared with published wetting, mostly read at second hand (Harding 1970, Ogino 1973, Li 1992, Gladkikh 2015, and others). Nearly all is of liquid drops, whose works were divided by 0.78, the median ratio of the liquids' measured tensions to the calculated surface energies. On 46 pairs, changes were 0.73 J/m² off, against 0.84 for predicting none, but changes of substrate alone were no better than predicting none, and Fe, Co and Ni on silica came out about 1 J/m² too low. So the least change is supported only for a change of metal. A single contact angle, fitted to all pairs, does better, at 0.60. Pairs that reacted in the laboratory were left out, though some are allowed here, such as Ti on MgO. The angle was not scored, and the height and the barrier are unchecked. Three pairs that were found later, on Y₂O₃ and BaTiO₃, were missed by 0.4 to 0.6 J/m², and leave those figures nearly as they are. Only 16 of the listed crystals were compared, so the rest are unchecked, as are films of Sb, Bi and compounds.", "properties": {"work of adhesion": {"bar": "missed, with an error in a change of 0.73 J/m² where at most 0.45 was allowed, and 73% of signs right where 80% were needed", "least_change_taken_as_resolved": "0.8 J/m²"}}, "failed": {"a work of adhesion's change between two substrates": "an error in a change of 0.68 J/m², against a bar of 0.45 and 0.60 for predicting no change"}}, "known_limit": "The work to part is the strained film's, while the metal's surface energy is the unstrained one. The contact angle, the cap on the work of adhesion and any interface energy therefore mix the two, and may be biased where the strain changes the film's area by over 5%, as it does in this cell. The size of that bias wasn't calculated.", "work_of_adhesion_J_per_m2": 1.46, "work_to_part_J_per_m2": 1.46, "work_to_part_before_sides_relax_J_per_m2": 1.64, "work_to_part_by_PET_MAD_J_per_m2": 1.0, "given_back_as_sides_relax_J_per_m2": {"film": 0.06, "ceramic": 0.12}, "contact_angle_degrees": 108, "metal_surface_energy_J_per_m2": 2.1, "ceramic_surface_energy_mean_of_both_faces_J_per_m2": 1.85, "first_layer_above_highest_ceramic_atom_angstrom": 1.58, "first_layer_to_nearest_ceramic_atom": {"Pd–O": {"least_angstrom": 2.05, "mean_angstrom": 2.34, "film_atoms": 13, "film_atoms_near_the_least": 10, "near_means_within_angstrom": 0.35}, "Pd–Zr": {"least_angstrom": 2.66, "mean_angstrom": 3.0, "film_atoms": 13, "film_atoms_near_the_least": 7, "near_means_within_angstrom": 0.35}}, "in_the_top_angstrom_of_a_cell_of_the_bare_face": "2 O and 1 Zr", "area_angstrom2": 107.4, "film_principal_strains": [0.0547, 0.0342], "angle_as_laid_between_film_shortest_in_plane_bond_and_face_shortest_repeat_degrees": 34.2, "k_mesh": [3, 3, 1], "electron_barrier_with_HSE06_edges_eV": 1.83, "ceramic_HSE06_gap_on_its_mesh_eV": 5.23, "barrier_range_over_the_middle_atoms_eV": 0.48, "barrier_definition": "The bulk's HSE06 conduction edge, lined up on the electrostatic potential at the slab's middle atoms, less the slab's r²SCAN+rVV10 Fermi level. The range is the span of those atoms' line-ups. That span is between single sites of a thin, relaxed slab, and isn't the mean's error. In 173 test designs the innermost atoms alone moved the mean by at most about 0.25 eV.", "bulk_HSE06_and_r2SCAN_edges_seconds_on_16_CPUs": 103, "crystals": ["ZrO₂ is indexed in P21/c, with a = 5.131 Å, b = 5.232 Å, c = 5.290 Å, β = 99.2°, as DFT relaxed it."], "structure_relaxed_by_PET_MAD": {"cell_angstrom": [[10.261, 0.0, 0.0], [0.0, 10.465, 0.0], [0.0, 0.0, 28.272]], "elements": ["O", "O", "O", "O", "O", "O", "O", "O", "Zr", "Zr", "Zr", "Zr", "Zr", "Zr", "Zr", "Zr", "O", "O", "O", "O", "O", "O", "O", "O", "O", "O", "O", "O", "O", "O", "O", "O", "Zr", "Zr", "Zr", "Zr", "Zr", "Zr", "Zr", "Zr", "O", "O", "O", "O", "O", "O", "O", "O", "O", "O", "O", "O", "O", "O", "O", "O", "Zr", "Zr", "Zr", "Zr", "Zr", "Zr", "Zr", "Zr", "O", "O", "O", "O", "O", "O", "O", "O", "O", "O", "O", "O", "O", "O", "O", "O", "Zr", "Zr", "Zr", "Zr", "Zr", "Zr", "Zr", "Zr", "O", "O", "O", "O", "O", "O", "O", "O", "Pd", "Pd", "Pd", "Pd", "Pd", "Pd", "Pd", "Pd", "Pd", "Pd", "Pd", "Pd", "Pd", "Pd", "Pd", "Pd", "Pd", "Pd", "Pd", "Pd", "Pd", "Pd", "Pd", "Pd", "Pd", "Pd", "Pd", "Pd", "Pd", "Pd", "Pd", "Pd", "Pd", "Pd", "Pd", "Pd", "Pd", "Pd", "Pd", "Pd", "Pd", "Pd", "Pd", "Pd", "Pd", "Pd", "Pd", "Pd", "Pd", "Pd", "Pd", "Pd"], "positions_angstrom": [[1.502, 1.522, 5.5], [1.502, 6.755, 5.5], [6.633, 1.522, 5.5], [6.633, 6.755, 5.5], [3.831, 4.196, 5.853], [3.831, 9.428, 5.853], [8.961, 4.196, 5.853], [8.961, 9.428, 5.853], [0.28, 0.241, 6.418], [0.28, 5.473, 6.418], [5.411, 0.241, 6.418], [5.411, 5.473, 6.418], [2.656, 2.786, 6.655], [2.656, 8.018, 6.655], [7.787, 2.786, 6.655], [7.787, 8.018, 6.655], [4.166, 1.551, 7.164], [4.166, 6.784, 7.164], [9.296, 1.551, 7.164], [9.296, 6.784, 7.164], [1.073, 3.913, 7.59], [1.073, 9.145, 7.59], [6.204, 3.913, 7.59], [6.204, 9.145, 7.59], [1.43, 1.223, 8.071], [1.43, 6.456, 8.071], [6.561, 1.223, 8.071], [6.561, 6.456, 8.071], [3.413, 3.55, 8.598], [3.413, 8.782, 8.598], [8.543, 3.55, 8.598], [8.543, 8.782, 8.598], [5.085, 2.394, 9.004], [5.085, 7.626, 9.004], [10.216, 2.394, 9.004], [10.216, 7.626, 9.004], [2.214, 4.996, 9.369], [2.214, 10.229, 9.369], [7.345, 4.996, 9.369], [7.345, 10.229, 9.369], [3.872, 0.945, 9.763], [3.872, 6.177, 9.763], [9.002, 0.945, 9.763], [9.002, 6.177, 9.763], [0.624, 3.881, 10.402], [0.624, 9.114, 10.402], [5.754, 3.881, 10.402], [5.754, 9.114, 10.402], [1.083, 1.334, 10.723], [1.082, 6.562, 10.733], [6.21, 1.333, 10.738], [6.213, 6.565, 10.732], [2.996, 4.281, 11.254], [2.993, 9.516, 11.266], [8.119, 4.284, 11.272], [8.124, 9.509, 11.249], [4.638, 0.238, 11.674], [4.655, 5.452, 11.663], [9.775, 0.225, 11.655], [9.767, 5.47, 11.67], [1.768, 2.856, 12.033], [1.779, 8.073, 12.032], [6.902, 2.845, 12.045], [6.893, 8.095, 12.043], [3.445, 1.677, 12.461], [3.468, 6.904, 12.458], [8.574, 1.666, 12.453], [8.567, 6.906, 12.466], [0.255, 4.002, 13.004], [0.282, 9.216, 12.969], [5.414, 3.992, 13.002], [5.38, 9.237, 13.022], [0.677, 1.33, 13.437], [0.673, 6.575, 13.473], [5.808, 1.332, 13.493], [5.826, 6.557, 13.474], [2.671, 3.687, 13.864], [2.662, 8.885, 13.906], [7.788, 3.644, 13.926], [7.809, 8.928, 13.854], [4.227, 2.489, 14.358], [4.227, 7.678, 14.347], [9.343, 2.435, 14.348], [9.355, 7.712, 14.337], [1.444, 5.024, 14.654], [1.462, 10.293, 14.614], [6.615, 5.062, 14.68], [6.595, 10.271, 14.686], [3.12, 0.978, 15.136], [3.078, 6.222, 15.13], [8.229, 0.956, 15.168], [8.291, 6.206, 15.194], [5.196, 3.862, 15.594], [5.598, 8.681, 15.576], [0.259, 3.598, 15.581], [-0.038, 9.209, 15.505], [10.252, 2.142, 17.174], [3.943, 2.962, 17.238], [1.607, 4.623, 17.31], [7.888, 3.788, 17.275], [5.576, 5.453, 17.197], [3.184, 6.988, 17.116], [0.92, 8.543, 17.19], [9.548, 6.249, 17.028], [7.082, 7.82, 17.085], [4.594, 9.487, 17.211], [2.314, 0.599, 17.12], [8.632, 10.243, 17.039], [6.241, 1.321, 17.169], [0.405, 0.186, 18.971], [4.332, 0.944, 19.042], [1.991, 2.568, 19.034], [8.278, 1.739, 19.014], [5.928, 3.39, 19.046], [3.554, 5.018, 19.047], [1.125, 6.636, 19.02], [9.848, 4.208, 19.042], [7.533, 5.867, 19.003], [5.128, 7.415, 19.007], [2.749, 8.992, 19.036], [9.051, 8.279, 18.94], [6.712, 9.81, 18.992], [10.257, 2.185, 20.826], [3.943, 2.99, 20.826], [1.575, 4.6, 20.826], [7.889, 3.795, 20.826], [5.521, 5.404, 20.826], [3.153, 7.014, 20.826], [0.785, 8.624, 20.826], [9.468, 6.21, 20.826], [7.1, 7.82, 20.826], [4.732, 9.429, 20.826], [2.364, 0.575, 20.826], [8.679, 10.234, 20.826], [6.311, 1.38, 20.826], [0.391, 0.172, 22.772], [4.337, 0.977, 22.772], [1.969, 2.587, 22.772], [8.284, 1.782, 22.772], [5.916, 3.392, 22.772], [3.548, 5.002, 22.772], [1.18, 6.612, 22.772], [9.863, 4.197, 22.772], [7.495, 5.807, 22.772], [5.127, 7.417, 22.772], [2.759, 9.027, 22.772], [9.073, 8.222, 22.772], [6.705, 9.832, 22.772]]}, "structure_relaxed_by_DFT": {"cell_angstrom": [[10.261, 0.0, 0.0], [0.0, 10.465, 0.0], [0.0, 0.0, 28.272]], "elements": ["O", "O", "O", "O", "O", "O", "O", "O", "Zr", "Zr", "Zr", "Zr", "Zr", "Zr", "Zr", "Zr", "O", "O", "O", "O", "O", "O", "O", "O", "O", "O", "O", "O", "O", "O", "O", "O", "Zr", "Zr", "Zr", "Zr", "Zr", "Zr", "Zr", "Zr", "O", "O", "O", "O", "O", "O", "O", "O", "O", "O", "O", "O", "O", "O", "O", "O", "Zr", "Zr", "Zr", "Zr", "Zr", "Zr", "Zr", "Zr", "O", "O", "O", "O", "O", "O", "O", "O", "O", "O", "O", "O", "O", "O", "O", "O", "Zr", "Zr", "Zr", "Zr", "Zr", "Zr", "Zr", "Zr", "O", "O", "O", "O", "O", "O", "O", "O", "Pd", "Pd", "Pd", "Pd", "Pd", "Pd", "Pd", "Pd", "Pd", "Pd", "Pd", "Pd", "Pd", "Pd", "Pd", "Pd", "Pd", "Pd", "Pd", "Pd", "Pd", "Pd", "Pd", "Pd", "Pd", "Pd", "Pd", "Pd", "Pd", "Pd", "Pd", "Pd", "Pd", "Pd", "Pd", "Pd", "Pd", "Pd", "Pd", "Pd", "Pd", "Pd", "Pd", "Pd", "Pd", "Pd", "Pd", "Pd", "Pd", "Pd", "Pd", "Pd"], "positions_angstrom": [[1.502, 1.522, 5.5], [1.502, 6.755, 5.5], [6.633, 1.522, 5.5], [6.633, 6.755, 5.5], [3.831, 4.196, 5.853], [3.831, 9.428, 5.853], [8.961, 4.196, 5.853], [8.961, 9.428, 5.853], [0.28, 0.241, 6.418], [0.28, 5.473, 6.418], [5.411, 0.241, 6.418], [5.411, 5.473, 6.418], [2.656, 2.786, 6.655], [2.656, 8.018, 6.655], [7.787, 2.786, 6.655], [7.787, 8.018, 6.655], [4.166, 1.551, 7.164], [4.166, 6.784, 7.164], [9.296, 1.551, 7.164], [9.296, 6.784, 7.164], [1.073, 3.913, 7.59], [1.073, 9.145, 7.59], [6.204, 3.913, 7.59], [6.204, 9.145, 7.59], [1.43, 1.223, 8.071], [1.43, 6.456, 8.071], [6.561, 1.223, 8.071], [6.561, 6.456, 8.071], [3.413, 3.55, 8.598], [3.413, 8.782, 8.598], [8.543, 3.55, 8.598], [8.543, 8.782, 8.598], [5.085, 2.394, 9.004], [5.085, 7.626, 9.004], [10.216, 2.394, 9.004], [10.216, 7.626, 9.004], [2.214, 4.996, 9.369], [2.214, 10.229, 9.369], [7.345, 4.996, 9.369], [7.345, 10.229, 9.369], [3.872, 0.945, 9.763], [3.872, 6.177, 9.763], [9.002, 0.945, 9.763], [9.002, 6.177, 9.763], [0.624, 3.881, 10.402], [0.624, 9.114, 10.402], [5.754, 3.881, 10.402], [5.754, 9.114, 10.402], [1.082, 1.335, 10.7], [1.083, 6.564, 10.709], [6.209, 1.334, 10.716], [6.212, 6.566, 10.71], [2.999, 4.28, 11.241], [2.997, 9.513, 11.252], [8.12, 4.286, 11.262], [8.124, 9.51, 11.237], [4.641, 0.236, 11.675], [4.656, 5.452, 11.667], [9.774, 0.23, 11.654], [9.769, 5.47, 11.67], [1.767, 2.857, 12.034], [1.785, 8.07, 12.03], [6.903, 2.843, 12.045], [6.891, 8.093, 12.046], [3.439, 1.673, 12.431], [3.46, 6.899, 12.437], [8.57, 1.672, 12.425], [8.565, 6.909, 12.433], [0.25, 4.01, 12.984], [0.285, 9.226, 12.943], [5.41, 3.996, 12.982], [5.374, 9.24, 13.008], [0.677, 1.341, 13.4], [0.676, 6.582, 13.441], [5.813, 1.334, 13.463], [5.826, 6.555, 13.446], [2.662, 3.674, 13.851], [2.665, 8.88, 13.89], [7.775, 3.626, 13.92], [7.802, 8.914, 13.837], [4.227, 2.48, 14.345], [4.232, 7.676, 14.342], [9.347, 2.438, 14.343], [9.354, 7.714, 14.322], [1.444, 5.027, 14.641], [1.459, 10.292, 14.58], [6.608, 5.048, 14.674], [6.6, 10.275, 14.682], [3.092, 0.985, 15.101], [3.078, 6.216, 15.101], [8.271, 0.909, 15.107], [8.287, 6.206, 15.148], [5.182, 3.849, 15.541], [5.619, 8.662, 15.533], [0.258, 3.603, 15.536], [-0.014, 9.184, 15.455], [10.243, 2.137, 17.129], [3.931, 2.976, 17.176], [1.614, 4.626, 17.266], [7.864, 3.805, 17.204], [5.565, 5.488, 17.17], [3.178, 7.033, 17.077], [0.884, 8.539, 17.178], [9.541, 6.225, 16.982], [7.089, 7.819, 17.056], [4.605, 9.534, 17.144], [2.283, 0.587, 17.095], [8.597, 10.256, 17.028], [6.226, 1.347, 17.102], [0.379, 0.186, 18.927], [4.3, 0.96, 18.985], [1.983, 2.569, 18.976], [8.256, 1.75, 18.953], [5.911, 3.401, 18.98], [3.55, 5.043, 18.988], [1.14, 6.644, 18.977], [9.845, 4.215, 18.974], [7.53, 5.876, 18.954], [5.122, 7.452, 18.954], [2.748, 9.005, 18.986], [9.041, 8.27, 18.896], [6.686, 9.825, 18.94], [10.247, 2.196, 20.744], [3.932, 3.001, 20.744], [1.564, 4.611, 20.744], [7.879, 3.806, 20.744], [5.511, 5.416, 20.744], [3.143, 7.026, 20.744], [0.775, 8.636, 20.744], [9.458, 6.221, 20.744], [7.09, 7.831, 20.744], [4.722, 9.441, 20.744], [2.354, 0.586, 20.744], [8.668, 10.246, 20.744], [6.3, 1.391, 20.744], [0.38, 0.184, 22.69], [4.327, 0.989, 22.69], [1.959, 2.598, 22.69], [8.274, 1.794, 22.69], [5.906, 3.404, 22.69], [3.538, 5.014, 22.69], [1.17, 6.623, 22.69], [9.852, 4.208, 22.69], [7.484, 5.818, 22.69], [5.116, 7.428, 22.69], [2.748, 9.038, 22.69], [9.063, 8.233, 22.69], [6.695, 9.843, 22.69]]}, "run_times": ["search of a film's placings with PET-MAD (148 atoms): 147 s on 16 vCPUs (AMD EPYC).", "r²SCAN+rVV10 relaxation of a slab, 5 runs (52 to 148 atoms): 34 to 407 s each on 16 vCPUs (AMD EPYC).", "r²SCAN+rVV10 levels of a slab (148 atoms): 219 s on 16 vCPUs (Intel Xeon)."]}